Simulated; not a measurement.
{"formula": "LiNpF6", "space_group": "C2/m", "property": "Mössbauer parameters", "of": {"nucleus": "237Np"}, "method": {"name": "r²SCAN", "program": "dft", "known_error": "In our tests its isomer shifts missed 6 measured ones by 6 mm/s on average, of a range of 92."}, "notes": ["The parameters are for atoms at rest. They are calculated with harder PAW data than usual. Velocities are for the γ ray of 59.54 keV. They are calculated without the U, on the structure and in the magnetic order that r²SCAN+U gave. The coupling is eQVzz, for the ground level's tabulated quadrupole moment Q of +3886 mb (Stone, IAEA, INDC(NDS)-0833, 2021).", "The isomer shift is against NpAl₂, from the density at the nucleus by a straight line that is fitted to the measured shifts of 6 sites. So few sites, of which only one is in a metal, make the known error itself unsure. The one of Np(VI) was missed by 16 mm/s when it was left out of the fit. We haven't compared this nucleus's calculated couplings with measured ones.", "Spin–orbit coupling is left out, which can move the gradients at and beside Np. In our tests it moved some heavy elements' by next to nothing, and Bi's in Bi₂Se₃ by over half.", "The gradients are those of the magnetic state, whose order, uneven filling of the orbitals or slight distortion can give a site a gradient or an asymmetry that the structure's symmetry forbids.", "The remaining notes are on the crystal's structure and ground state.", "The ground state's moments on neptunium are the spins alone, without the orbital moments that spin–orbit coupling brings. The real moments on neptunium, and their order, may be quite different, or they may vanish.", "With spin–orbit coupling a gap in r²SCAN+U is usually too narrow, so it needn't be nearer the real one than the gap without.", "r²SCAN+U can choose the wrong magnetic order, or give one to a crystal that really has none."], "caution": "The crystal's structure or ground state is in some doubt; see the notes after the results.", "structure": {"cell": {"a": 9.469, "b": 5.722, "c": 5.513, "beta": 124.17}, "sites": [["Li", "2a", 0, 0, 0], ["Np", "2d", 0, 0.5, 0.5], ["F", "4i", 0.2448, 0, 0.354], ["F", "8j", 0.0571, 0.2479, 0.8115]], "relaxed_in": "r²SCAN+U (U = 1 eV on Np)", "starting_structure": "a calculated one, made by putting other elements into a structure from the Materials Project or the Crystallography Open Database and relaxing it with the learned potential PET-OMat"}, "values": {"sites": {"Np": {"isomer_shift_mm_per_s": -39, "quadrupole_coupling_mm_per_s": null}}}, "ground_state": {"method": "r²SCAN+U", "program": "dft", "energy_above_hull_meV_per_atom": 0, "magnetic_order": "ferromagnetic", "kind_of_order_is_decided_in_this_method": false}, "notes_on_the_results": {"notes": ["At Np the calculation gives a quadrupole coupling eQVzz of +4.67 mm/s, from Vzz = +2.39 at 47° to its shortest bond (to F) and η = 0.40, with Vzz in 10²¹ V/m².", "No quadrupole coupling is given as a value, since the f shell may be partly filled, and this calculation can't be relied on for which of its orbitals are filled.", "No hyperfine field is given, since at Np it usually comes mostly from the 5f electrons' orbital moment, which needs spin–orbit coupling.", "The remaining notes are on the crystal's structure and ground state.", "The crystal's relaxation moved far from the starting structure.", "The crystal's relaxation began in space group Fm-3m with 8 atoms in the primitive cell, and didn't keep that symmetry.", "The magnetic order is undecided, since the lowest states are too close to rank with confidence.", "The gap depends on the order: in r²SCAN+U and on the same k-points, another state, with opposed spins and no net moment, has a gap that is 0.06 eV wider.", "The electrons with a U may settle in several states, and this is the lowest that a search found in this cell. An order of f orbitals can distort a crystal far more here than it really does."]}, "run_times": {"this_property": ["r²SCAN single point (8 atoms, 4×4×4 k-mesh, spin-polarised): 16 s on 4 vCPUs (Intel Xeon).", "r²SCAN single point (8 atoms, 7×7×7 k-mesh, spin-polarised): 18 s on 16 vCPUs (Intel Xeon).", "r²SCAN single point with electric field gradients (8 atoms, 7×7×7 k-mesh, spin-polarised, 800 eV cutoff): 25 s on 16 vCPUs (Intel Xeon).", "Together these used 13 vCPU-minutes."]}}